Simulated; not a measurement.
{"formula": "Re2O7", "space_group": "P2_12_12_1", "property": "relaxed structure and ground state", "method": {"name": "vdW-DF-cx", "program": "VASP 6.6.1", "in_general": "The crystal is relaxed with density functional theory in VASP, a plane-wave PAW code, using vdW-DF-cx, a nonlocal van der Waals functional, with spin. DFT starts from a learned potential's guess (PET-MAD or PET-OMat) where that lies near the starting structure, and from the starting structure too where the guess goes far. A few collinear magnetic orders are tried wherever a moment survives, and the relaxation keeps the starting symmetry unless such an order lowers it. All this is at 0 K, for perfectly ordered crystals, without zero-point energy, spin–orbit coupling or a Hubbard U. VASP gives the energies, forces and stresses, and our own optimiser moves the atoms and the cell, with the stress corrected for the finite cutoff."}, "values": {"volume_Å3_per_atom": 14.82, "density_g_per_cm3": 6.03, "formation_energy_eV_per_atom": -1.556, "band_gap_eV": 2.78, "least_direct_gap_eV": 2.8, "magnetic_order": "none"}, "structure": {"cell": {"a": 5.466, "b": 12.556, "c": 15.55}, "sites": [["Re", "4a", 0.0657, 0.2328, 0.1377], ["Re", "4a", 0.066, 0.4743, 0.8672], ["Re", "4a", 0.1716, 0.0282, 0.8563], ["Re", "4a", 0.1829, 0.7831, 0.1389], ["O", "4a", 0.0094, 0.2597, 0.2709], ["O", "4a", 0.0147, 0.5051, 0.7357], ["O", "4a", 0.0184, 0.2085, 0.0313], ["O", "4a", 0.0111, 0.442, 0.972], ["O", "4a", 0.0508, 0.7379, 0.0466], ["O", "4a", 0.0315, 0.9865, 0.9482], ["O", "4a", 0.054, 0.2868, 0.6554], ["O", "4a", 0.0674, 0.0442, 0.3433], ["O", "4a", 0.2307, 0.0799, 0.6305], ["O", "4a", 0.2351, 0.8356, 0.3619], ["O", "4a", 0.2426, 0.4183, 0.3758], ["O", "4a", 0.2275, 0.6277, 0.3356], ["O", "4a", 0.2286, 0.8711, 0.6655], ["O", "4a", 0.2561, 0.341, 0.1357]], "relaxed_in": "vdW-DF-cx", "starting_structure": "a measured one from the Crystallography Open Database", "before_relaxation": {"space_group": "P2_12_12_1", "cell": {"a": 5.448, "b": 12.508, "c": 15.196}, "sites": [["Re", "4a", 0.0629, 0.2326, 0.1363], ["Re", "4a", 0.0656, 0.4749, 0.8697], ["Re", "4a", 0.1745, 0.0262, 0.8573], ["Re", "4a", 0.192, 0.7803, 0.1365], ["O", "4a", 0.011, 0.2522, 0.2725], ["O", "4a", 0.013, 0.5006, 0.7349], ["O", "4a", 0.017, 0.2157, 0.0273], ["O", "4a", 0.019, 0.4482, 0.9747], ["O", "4a", 0.033, 0.7372, 0.0437], ["O", "4a", 0.037, 0.9853, 0.9504], ["O", "4a", 0.042, 0.2904, 0.65], ["O", "4a", 0.079, 0.052, 0.3421], ["O", "4a", 0.217, 0.0837, 0.6313], ["O", "4a", 0.231, 0.8386, 0.3622], ["O", "4a", 0.234, 0.4191, 0.3822], ["O", "4a", 0.238, 0.6261, 0.3375], ["O", "4a", 0.245, 0.8753, 0.6628], ["O", "4a", 0.25, 0.3394, 0.1359]]}}, "measured": ["Measured at an unlisted temperature: a = 5.448 Å, b = 12.508 Å and c = 15.196 Å (Krebs et al., Inorganic Chemistry 8, 436, 1969; COD 4343785). The relaxed volume is 3.1% larger. In the measured cell, the relaxed fractional coordinates put every atom within 0.12 Å of its measured place."], "notes_on_the_results": {"notes": ["Relaxed Re₂O₇: space group P2_12_12_1, 72 atoms in the primitive cell, 14.82 Å³ per atom, 6.03 g/cm³", "Neighbours: Re1 and Re2 have 6 O (3 at 1.70 to 1.78 and 3 at 2.09 to 2.13 Å) [ReO₆ octahedron, uneven bonds, angles 77 to 103°]. Re3 and Re4 have 4 O at 1.70 to 1.79 Å [ReO₄ tetrahedron, angles 106 to 112°]. O1, O2, O9, O10, O12 and O13 have 2 Re (1 at 1.78 to 1.79 and 1 at 2.09 to 2.13 Å) (144 to 153° apart). O3, O4, O5, O6, O7, O8, O11 and O14 have 1 Re at 1.70 to 1.71 Å. The shortest Re–Re distance is 3.70 Å.", "The strongest bonds, judged by their lengths, form layers, and the shortest contact between those is O–O at 3.01 Å.", "Formation energy: −1.556 eV per atom, from hcp Re (space group P6_3/mmc) and O₂ molecules.", "Magnetism: no moments survive from a start with parallel spins.", "Band gap (vdW-DF-cx): 2.78 eV, indirect, from Γ to the zone-boundary point k = (0, 0.5, 0). At their nearest, the two edges' k-points lie 0.25 Å⁻¹ apart. The least direct gap is 2.80 eV, at Γ. Here k is in the reciprocal axes of the conventional cell."]}, "run_times": {"this_calculation": ["The learned potential PET-MAD, first guess at the structure, which DFT may not use (72 atoms): 17 s on 4 vCPUs (Intel Xeon).", "VASP, vdW-DF-cx single point (72 atoms, 6 k-points, spin-polarised, light settings): 93 min on 32 vCPUs (AMD EPYC).", "The learned potential PET-OMat, finite-difference Hessian to precondition DFT's relaxation, 2 runs (72 atoms): 23 to 24 s each on 4 vCPUs (Intel Xeon).", "VASP, vdW-DF-cx relaxation, 2 runs (72 atoms): 70 min (6 k-points, 10 steps) and 71 min (20 k-points, 3 steps) on 32 vCPUs (AMD EPYC).", "VASP, vdW-DF-cx single point with band energies (72 atoms, 12 k-points, bands at 54 k-points): 1.7 h on 32 vCPUs (AMD EPYC).", "Together these used 178 vCPU-hours."]}}